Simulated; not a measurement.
{"formula": "Rb3U2TiS6", "space_group": "C2/m", "property": "relaxed structure and formation energy", "method": {"name": "r²SCAN+rVV10", "program": "dft", "known_error": "On compounds of Pa to Cm in our tests, with or without rVV10, it missed over 50 measured formation enthalpies by 0.07 to 0.08 eV per atom and 147 volumes by 2.2% on average. Its competing phases and elements may have used any of our builds. Put on one zero, their energies agreed within 0.13 meV per atom in nine of ten, but about one magnetic run in fifty ended in another state."}, "notes": ["A learned potential took the relaxation's first steps, and DFT finished it. No distortion of lower symmetry was looked for, except any that an order of spins or orbitals brings, so the crystal may be unstable against one.", "The values with spin–orbit coupling rest on a further run, with no atom moved and the spins started along c. All the others leave it out. With Pa to Cm we haven't tested the coupling's effect on the formation energy against measurement, and it can differ much between functionals and between programs.", "The hull is built from a list of measured and predicted phases of these elements, in the same method. Most of those were relaxed by a learned potential and then loosely by DFT, which in a few left the potential's cell as it was.", "In our tests the cohesive energies of 22 transition metals missed by 0.4 eV per atom on average, and a compound carries its elements' errors in proportion.", "In our tests the cohesive energies of Th to Cm missed by up to 1 eV per atom.", "The states at the Fermi level are averaged over about 0.1 eV.", "A label such as Rb1 counts that element's sites, in the structure's order.", "The formation energy is relative to bcc Rb, α-U, ω-Ti (lower in r²SCAN+rVV10 than its usual form) and orthorhombic S₈.", "Our list of phases has no other structure of this formula, so none was compared.", "A partly filled 5f shell has several states in r²SCAN, and a calculation can end in one that is up to 0.1 eV per atom above the lowest, with another gap and another ranking of the magnetic orders.", "The moments on uranium are the spins alone, without the orbital moment, which opposes the spin and is usually as large or larger. The real moments on uranium, and their order, may be quite different, or they may vanish.", "Uranium has no stable isotope, so this crystal is radioactive.", "r²SCAN puts the filled 5f levels of uranium too high and the empty ones too low, which can close a gap, and then makes its magnetic order unreliable.", "Without a U, r²SCAN+rVV10 can turn an insulating sulfide or selenide with moments into a metal, as r²SCAN did GaV₄S₈ in our tests, though most such metals had no gap in HSE06 either.", "r²SCAN+rVV10 can give a metal moments that are too large, or that the real one lacks, and can choose the wrong order."], "caution": "Some of these results are doubtful; see the notes after them.", "values": {"formation_energy_eV_per_atom": -1.688, "energy_above_hull_meV_per_atom": 31, "cohesive_energy_eV_per_atom": 4.85, "band_gap_eV": 0.0, "states_at_fermi_level_per_eV_per_atom": 0.27, "unenhanced_sommerfeld_coefficient_mJ_per_K2_per_mol_of_atoms": 0.64, "density_g_per_cm3": 5.16, "volume_Å3_per_atom": 26.09, "magnetic_order": "ferromagnetic", "kind_of_order_is_decided_in_this_method": false, "net_moment_μB_per_formula_unit": 7.0, "formation_energy_with_spin_orbit_eV_per_atom": -1.682, "band_gap_with_spin_orbit_eV": 0.0, "states_at_fermi_level_with_spin_orbit_per_eV_per_atom": 0.3, "dimensions_of_bonding": 3, "is_polar": false, "nearest_neighbours_Å": {"Ti–S": 2.63, "U–S": 2.77, "Rb–S": 3.25}, "neighbours": {"Rb1": "6 S (4 at 3.25 and 2 at 3.36 Å)", "Rb2": "6 S (2 at 3.25, 2 at 3.26 and 2 at 3.35 Å)", "U": "6 S at 2.77 Å [US₆ octahedron, angles 82 to 95°]", "Ti": "6 S at 2.63 Å [TiS₆ octahedron]", "S1": "1 Ti at 2.63 Å, 2 U at 2.77 Å and 3 Rb (2 at 3.26 and 1 at 3.36 Å)", "S2": "1 Ti at 2.63 Å, 2 U at 2.77 Å and 3 Rb (2 at 3.25 and 1 at 3.35 Å)"}, "shortest_distances_of_other_pairs_Å": {"Rb–Rb": 3.96, "U–U": 3.97, "U–Ti": 3.97}, "lowest_mixture_of_other_formulas": [{"formula": "Rb2US3", "space_group": "C2/m", "share_of_atoms": 0.5, "formation_energy_eV_per_atom": -1.705, "structure_is_by_analogy": true}, {"formula": "RbUS2", "space_group": "R-3m", "share_of_atoms": 0.333, "formation_energy_eV_per_atom": -1.752, "structure_is_from": "Alexandria"}, {"formula": "TiS", "space_group": "P-6m2", "share_of_atoms": 0.167, "formation_energy_eV_per_atom": -1.698, "structure_is_from": "the Materials Project"}], "energy_above_that_mixture_meV_per_atom": 31}, "structure": {"cell": {"a": 6.883, "b": 11.926, "c": 7.966, "beta": 106.78}, "sites": [["Rb", "2a", 0, 0, 0], ["Rb", "4g", 0, 0.3323, 0], ["U", "4h", 0, 0.1665, 0.5], ["Ti", "2d", 0, 0.5, 0.5], ["S", "4i", 0.246, 0, 0.6921], ["S", "8j", 0.2228, 0.341, 0.6914]], "relaxed_in": "r²SCAN+rVV10", "before_relaxation": {"source": "a calculated one from the Alexandria database", "space_group": "C2/m", "cell": {"a": 6.844, "b": 11.854, "c": 8.064, "beta": 106.45}, "sites": [["Rb", "2a", 0, 0, 0], ["Rb", "4g", 0, 0.3321, 0], ["U", "4h", 0, 0.1665, 0.5], ["Ti", "2d", 0, 0.5, 0.5], ["S", "4i", 0.2452, 0, 0.6899], ["S", "8j", 0.2222, 0.3409, 0.6893]]}}, "notes_on_the_results": {"notes": ["Through its 6 S, U shares edges with 3 U and 3 Ti. Through its 6 S, Ti shares edges with 6 U. That count leaves out Rb.", "The magnetic order is undecided, since the lowest states are too close to rank with confidence."]}, "run_times": {"relaxation_and_ground_state": ["The learned potential PET-OMat, first guess at the structure, which DFT may not use (12 atoms): 7 s on 4 vCPUs (Intel Xeon).", "r²SCAN+rVV10 single point (12 atoms, 30 k-points, spin-polarised): 26 s on 4 vCPUs (Intel Xeon).", "r²SCAN+rVV10 single point, 12 runs: from 4 s (12 atoms, 180 k-points, light settings) to 2.2 min (24 atoms, 90 k-points, spin-polarised, light settings) on 16 vCPUs, summing to 10 min.", "r²SCAN+rVV10 relaxation (12 atoms, 180 k-points, spin-polarised, 6 steps): 4.5 min on 16 vCPUs (Intel Xeon).", "r²SCAN+rVV10 relaxation (48 atoms, 18 k-points, spin-polarised, 7 steps): 38 min on 32 vCPUs (Intel Xeon).", "r²SCAN+rVV10 single point, 7 runs (spin-polarised, light settings): from 81 s (12 atoms, 180 k-points) to 4.9 min (24 atoms, 80 k-points) on 16 vCPUs (Intel Xeon), summing to 22 min.", "r²SCAN+rVV10 relaxation, with its SCF unconverged (48 atoms, 18 k-points, spin-polarised): 7.4 min on 16 vCPUs (Intel Xeon).", "r²SCAN+rVV10 single point with band energies, 3 runs (12 atoms, 8×8×8 k-mesh, spin-polarised): from 64 s (bands at 47 k-points) to 1.7 min (bands at 41 k-points) on 16 vCPUs (Intel Xeon), summing to 4.2 min.", "r²SCAN+rVV10 single point with density of states (12 atoms, 80 k-points, 640-point k-mesh for the density of states, spin-polarised): 14 s on 16 vCPUs (AMD EPYC).", "r²SCAN+rVV10+SOC single point with density of states (12 atoms, 80 k-points, 640-point k-mesh for the density of states): 3.4 min on 16 vCPUs (Intel Xeon).", "Together these used 34 vCPU-hours."]}}